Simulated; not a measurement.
{"material": "amorphous SiO₂/largely crystalline HfO₂ with an oxide layer of 75% Ga and 25% Tl", "family": "dipole layers between amorphous silica and largely crystalline hafnia", "design": {"dopant": "Tl", "codopant": "Ga", "share": 75}, "added_cations_1e14_per_cm2": {"Ga": 5.44, "Tl": 1.81}, "method": "Learned potentials made this structure. NEP89 quenched the two films, and PET-MAD relaxed them, and then, with every mass set to 25 u, melted the middle of the stack at 5000 K, held it at 3200 K for 4.5 ps, cooled it to 1400 K in 9 ps and then to 100 K, and relaxed it. r²SCAN at 500 eV (PAW, Γ point, dipole correction) then relaxed it for up to 12 steps, towards 0.12 eV/Å. Atoms tagged 0 stayed where the potentials put them, and those tagged 2 moved as one body. The undoped stacks' and crystalline oxides' values were calculated beforehand in the DFT code, with the same PAW files. A threshold shift is the vacuum step of a blank, which is the same stack with a layer of HfO₂, less this stack's.", "check_against_measurements": "This method missed its check: for six elements, differences between mean shifts were 0.32 V off, where 0.25 was allowed and predicting no change gives 0.44. That supports a large change's direction, and not its size. The other quantities are unchecked. No measured shift was compared for Ga. No measured shift was compared for Tl.", "limits": "There is no silicon channel, gate metal or fixed charge, and the layer was put at the interface by hand. The potentials have no explicit long-range electrostatics. PET-MAD's energies favour large dipoles more than r²SCAN's do, so it probably exaggerates differences between layers. The slab's free faces can set its gap. The melt's height is fixed by an assumed volume for each oxide, which the added thickness mostly repeats.", "note": "This is one small glass. Its step scatters from glass to glass by 0.6 to 1.2 V, depending on the layer, so only the mean of many is a prediction. A state's shares are as the DFT code divides it among the atoms, and another division would give other shares.", "zero_of_the_shifts": "The blank only adds HfO₂ to HfO₂, which should shift nothing, yet its vacuum step lies 0.26 ± 0.05 V from that of the stack with no layer, for an unknown cause. So the zero of these shifts is unsure by about that much, and those from the blank were mostly more negative than the measured ones.", "threshold_shift_of_all_cells_V": {"mean": -0.435, "standard_error": 0.077, "cells": 125, "mean_from_the_stack_with_no_layer": -0.174}, "r2SCAN": {"vacuum_step_hafnia_less_silica_eV": -0.148, "slab_gap_eV": 3.044, "highest_filled_state_shares": {"O": 0.92, "Si": 0.0, "Hf": 0.03, "Ga": 0.01, "Tl": 0.04}, "lowest_empty_state_shares": {"O": 0.57, "Si": 0.12, "Hf": 0.03, "Ga": 0.25, "Tl": 0.04}, "threshold_shift_V": -1.204, "largest_force_left_eV_per_angstrom": 0.08, "dopants": {"Ga": {"effective_coordination_number": 4.21, "oxygen_bond_angstrom": 1.904, "share_of_its_oxygens_on_Si": 0.26, "share_of_its_oxygens_on_Hf": 0.7}, "Tl": {"effective_coordination_number": 2.65, "oxygen_bond_angstrom": 2.579, "share_of_its_oxygens_on_Si": 0.33, "share_of_its_oxygens_on_Hf": 0.67}}, "Si_O_Si_bridges": 44, "oxygens_on_one_Si": 8, "O_O_bonds": 0}, "structure_from_the_learned_potentials": {"cell_angstrom": [10.5, 10.5, 29.0], "elements": "O O O O Si O O Si O Si O Si O O O O O Si Si O O Si Si Si O Si O O O Si O O O Si Si O O O Si O Si O O Si O Si O O Si O O O O O Si O O O O O O Si O Si Si O O O Si O O Si O O Hf O O O O O Hf O Hf Hf O O O Hf Hf O Hf Hf O O Hf Hf O O O O O O O O O Hf O O Hf Hf O O O O O O O Hf O O O Hf Hf Hf O Hf Hf O O O Hf O O O Hf O O O Hf O Hf O Hf O Ga O O O O O Tl O Ga O Tl Ga Ga O Ga Ga O O", "tags": "111010101100111010101010011111110101000001110000000000011001110011110001112212122212112122222111111122121221212212112121112111222212211221112122111111111111111111", "positions_angstrom": [[1.611, 6.406, 14.182], [8.144, 8.282, 9.985], [3.182, 0.692, 11.728], [5.884, 2.443, 5.732], [1.63, 1.483, 11.855], [0.564, 1.267, 5.647], [1.694, 2.806, 12.711], [8.22, 1.629, 8.532], [8.472, 5.817, 9.443], [3.408, 5.981, 10.484], [4.979, 0.571, 7.498], [3.121, 4.092, 7.915], [7.745, 2.606, 12.525], [0.316, 8.692, 10.0], [0.227, 8.692, 13.975], [8.508, 2.124, 5.493], [9.184, 9.422, 12.027], [9.2, 8.319, 6.109], [1.096, 7.546, 9.083], [8.0, 7.351, 5.503], [5.002, 2.622, 11.93], [5.835, 0.018, 8.751], [9.471, 8.331, 10.915], [1.862, 1.843, 9.009], [3.276, 1.653, 5.863], [4.511, 8.038, 9.165], [8.458, 2.091, 10.043], [3.301, 4.908, 9.298], [2.179, 8.867, 17.914], [1.715, 8.013, 14.066], [9.671, 4.18, 11.032], [0.398, 6.057, 9.179], [7.012, 6.582, 7.78], [9.78, 5.638, 10.332], [3.934, 6.487, 6.402], [3.549, 9.286, 9.698], [9.583, 1.3, 7.729], [5.411, 6.386, 5.708], [4.66, 1.943, 6.682], [0.157, 7.94, 5.46], [6.974, 6.236, 6.179], [0.961, 0.125, 12.427], [3.315, 2.13, 9.769], [8.279, 3.284, 11.117], [1.915, 0.639, 7.918], [9.534, 1.0, 6.126], [1.792, 3.168, 8.047], [2.84, 7.321, 5.543], [8.152, 7.243, 8.741], [7.395, 0.229, 8.344], [2.162, 9.77, 5.657], [4.149, 7.168, 7.844], [7.429, 4.682, 5.861], [3.195, 5.057, 6.627], [1.643, 8.293, 6.04], [5.506, 0.726, 10.179], [2.32, 7.183, 10.116], [9.048, 9.944, 5.858], [7.467, 2.858, 7.774], [9.818, 6.821, 11.467], [4.748, 6.927, 10.349], [6.315, 3.522, 12.443], [4.41, 3.12, 7.771], [1.981, 0.748, 6.272], [4.347, 1.6, 10.877], [9.409, 0.624, 13.973], [5.816, 8.903, 8.801], [0.967, 1.608, 10.34], [7.337, 3.072, 6.166], [9.196, 7.953, 7.712], [1.437, 8.235, 7.637], [10.148, 9.988, 13.202], [8.229, 1.076, 16.407], [6.953, 3.436, 16.47], [2.176, 0.403, 23.112], [0.424, 6.801, 23.536], [7.562, 3.248, 19.877], [2.18, 9.649, 21.528], [7.171, 0.091, 19.004], [5.677, 9.657, 21.524], [9.175, 0.404, 23.11], [5.677, 7.13, 21.725], [0.512, 2.085, 18.185], [5.676, 0.406, 23.109], [0.428, 5.849, 19.76], [4.254, 0.285, 19.286], [5.676, 1.88, 21.719], [7.658, 1.887, 18.132], [7.428, 8.243, 22.008], [7.427, 4.361, 23.481], [5.676, 5.656, 23.113], [0.428, 2.989, 22.01], [3.928, 4.36, 23.485], [9.251, 3.362, 17.845], [7.516, 7.158, 17.873], [2.31, 4.631, 13.551], [9.168, 8.458, 17.782], [0.665, 0.956, 16.391], [9.744, 3.519, 15.199], [4.577, 6.57, 16.295], [0.427, 4.359, 23.481], [9.177, 7.125, 21.715], [4.606, 4.057, 17.466], [7.43, 6.803, 23.535], [7.497, 8.258, 19.896], [7.427, 2.993, 22.007], [2.177, 7.122, 21.722], [5.742, 8.269, 17.956], [3.925, 8.241, 22.012], [9.193, 4.653, 19.43], [7.427, 9.611, 23.483], [0.425, 9.608, 23.479], [1.899, 0.918, 18.929], [2.177, 1.872, 21.72], [3.792, 3.247, 19.922], [5.734, 2.237, 18.514], [3.924, 6.802, 23.54], [5.619, 4.187, 19.308], [9.178, 1.875, 21.72], [2.628, 8.311, 12.724], [7.19, 5.588, 19.065], [2.233, 4.702, 19.373], [3.926, 2.992, 22.01], [0.412, 7.279, 18.336], [7.285, 5.981, 16.184], [5.391, 4.758, 15.788], [2.176, 5.652, 23.113], [5.676, 4.408, 21.526], [3.926, 1.552, 23.536], [3.928, 9.61, 23.485], [8.974, 9.648, 19.435], [7.426, 1.554, 23.534], [9.174, 9.652, 21.525], [2.074, 6.224, 17.882], [3.854, 7.253, 18.067], [9.178, 4.402, 21.524], [0.426, 1.55, 23.539], [3.903, 8.382, 19.89], [3.766, 1.951, 18.136], [0.309, 8.585, 19.866], [9.176, 5.655, 23.107], [4.118, 5.748, 19.375], [0.428, 8.238, 22.007], [2.179, 4.401, 21.529], [2.126, 10.199, 16.488], [3.185, 5.325, 11.916], [9.49, 1.002, 18.955], [9.404, 5.952, 17.748], [2.458, 8.814, 15.265], [0.402, 3.327, 19.882], [6.398, 1.304, 14.87], [3.569, 0.805, 16.524], [2.688, 9.27, 11.271], [6.072, 4.3, 13.788], [5.065, 8.469, 14.894], [5.67, 9.58, 19.474], [9.661, 1.686, 15.418], [3.633, 4.245, 14.789], [2.637, 9.842, 19.593], [8.533, 4.428, 16.256], [6.919, 4.231, 11.054], [2.09, 3.341, 17.876]]}, "structure_after_r2SCAN": {"cell_angstrom": [10.5, 10.5, 29.0], "elements": "O O O O Si O O Si O Si O Si O O O O O Si Si O O Si Si Si O Si O O O Si O O O Si Si O O O Si O Si O O Si O Si O O Si O O O O O Si O O O O O O Si O Si Si O O O Si O O Si O O Hf O O O O O Hf O Hf Hf O O O Hf Hf O Hf Hf O O Hf Hf O O O O O O O O O Hf O O Hf Hf O O O O O O O Hf O O O Hf Hf Hf O Hf Hf O O O Hf O O O Hf O O O Hf O Hf O Hf O Ga O O O O O Tl O Ga O Tl Ga Ga O Ga Ga O O", "tags": "111010101100111010101010011111110101000001110000000000011001110011110001112212122212112122222111111122121221212212112121112111222212211221112122111111111111111111", "positions_angstrom": [[1.694, 6.178, 14.135], [8.1, 8.223, 10.024], [3.294, 0.69, 11.74], [5.884, 2.443, 5.732], [1.697, 1.35, 11.81], [0.564, 1.267, 5.647], [1.672, 2.601, 12.756], [8.22, 1.629, 8.532], [8.532, 5.796, 9.372], [3.398, 5.938, 10.507], [4.979, 0.571, 7.498], [3.121, 4.092, 7.915], [7.822, 2.579, 12.503], [0.245, 8.611, 9.932], [0.447, 8.516, 13.875], [8.508, 2.124, 5.493], [9.245, 9.281, 12.071], [9.2, 8.319, 6.109], [1.113, 7.508, 9.076], [8.0, 7.351, 5.503], [5.068, 2.659, 11.876], [5.835, 0.018, 8.751], [9.468, 8.235, 10.901], [1.862, 1.843, 9.009], [3.276, 1.653, 5.863], [4.493, 8.019, 9.193], [8.486, 2.051, 10.039], [3.304, 4.901, 9.285], [2.351, 8.379, 17.906], [1.911, 7.772, 14.027], [9.757, 4.116, 10.941], [0.454, 5.994, 9.097], [7.012, 6.582, 7.78], [9.841, 5.578, 10.248], [3.934, 6.487, 6.402], [3.523, 9.237, 9.765], [9.583, 1.3, 7.729], [5.411, 6.386, 5.708], [4.66, 1.943, 6.682], [0.157, 7.94, 5.46], [6.974, 6.236, 6.179], [1.169, -0.193, 12.147], [3.316, 2.128, 9.775], [8.36, 3.255, 11.101], [1.915, 0.639, 7.918], [9.534, 1.0, 6.126], [1.792, 3.168, 8.047], [2.84, 7.321, 5.543], [8.152, 7.243, 8.741], [7.395, 0.229, 8.344], [2.162, 9.77, 5.657], [4.149, 7.168, 7.844], [7.429, 4.682, 5.861], [3.195, 5.057, 6.627], [1.643, 8.293, 6.04], [5.534, 0.748, 10.16], [2.292, 7.13, 10.156], [9.048, 9.944, 5.858], [7.467, 2.858, 7.774], [9.847, 6.725, 11.415], [4.738, 6.881, 10.348], [6.399, 3.508, 12.406], [4.41, 3.12, 7.771], [1.981, 0.748, 6.272], [4.386, 1.623, 10.863], [9.872, 0.602, 13.799], [5.787, 8.906, 8.82], [0.98, 1.575, 10.335], [7.337, 3.072, 6.166], [9.196, 7.953, 7.712], [1.437, 8.235, 7.637], [10.373, 9.798, 13.109], [8.432, 0.696, 16.268], [7.14, 3.09, 16.341], [2.352, -0.115, 23.091], [0.6, 6.284, 23.516], [7.74, 2.726, 19.838], [2.356, 9.132, 21.507], [7.358, -0.411, 18.951], [5.853, 9.139, 21.504], [9.352, -0.113, 23.089], [5.853, 6.612, 21.704], [0.69, 1.601, 18.2], [5.852, -0.111, 23.088], [0.569, 5.342, 19.728], [4.436, -0.18, 19.267], [5.852, 1.362, 21.698], [7.855, 1.375, 18.08], [7.604, 7.726, 21.987], [7.603, 3.844, 23.46], [5.852, 5.139, 23.092], [0.604, 2.472, 21.989], [4.104, 3.843, 23.464], [9.431, 2.848, 17.823], [7.659, 6.714, 17.901], [2.39, 4.403, 13.55], [9.334, 7.948, 17.778], [0.84, 0.578, 16.366], [9.955, 3.268, 15.209], [4.704, 6.207, 16.29], [0.603, 3.842, 23.461], [9.353, 6.607, 21.695], [4.782, 3.621, 17.425], [7.606, 6.286, 23.514], [7.675, 7.764, 19.874], [7.604, 2.476, 21.987], [2.353, 6.605, 21.701], [5.897, 7.824, 17.95], [4.102, 7.724, 21.991], [9.35, 4.131, 19.414], [7.603, 9.094, 23.462], [0.601, 9.091, 23.458], [2.073, 0.394, 18.869], [2.353, 1.355, 21.7], [3.986, 2.749, 19.89], [5.939, 1.77, 18.412], [4.101, 6.285, 23.519], [5.801, 3.7, 19.284], [9.354, 1.358, 21.7], [2.867, 8.104, 12.732], [7.371, 5.092, 19.054], [2.413, 4.208, 19.37], [4.102, 2.475, 21.989], [0.573, 6.767, 18.316], [7.394, 5.631, 16.196], [5.539, 4.438, 15.774], [2.352, 5.135, 23.093], [5.852, 3.89, 21.506], [4.102, 1.035, 23.515], [4.104, 9.093, 23.464], [9.163, 9.142, 19.432], [7.602, 1.036, 23.513], [9.35, 9.135, 21.504], [2.24, 5.726, 17.89], [3.992, 6.774, 18.08], [9.354, 3.884, 21.503], [0.603, 1.033, 23.519], [4.085, 7.898, 19.877], [3.965, 1.49, 18.097], [0.483, 8.074, 19.841], [9.352, 5.138, 23.087], [4.294, 5.256, 19.364], [0.604, 7.721, 21.986], [2.355, 3.884, 21.508], [2.275, 9.796, 16.538], [3.19, 5.17, 11.886], [9.665, 0.483, 18.91], [9.553, 5.421, 17.684], [2.616, 8.481, 15.282], [0.574, 2.821, 19.874], [6.609, 1.148, 14.761], [3.762, 0.347, 16.493], [2.766, 9.238, 11.398], [6.168, 4.28, 13.747], [5.314, 8.314, 15.181], [5.841, 9.114, 19.466], [9.896, 1.438, 15.404], [3.757, 3.982, 14.714], [2.825, 9.353, 19.588], [8.715, 4.116, 16.279], [7.023, 4.225, 11.034], [2.277, 2.851, 17.885]]}, "run_times": ["melt and quench of 2 cells with the learned potential PET-MAD, 64 runs (162 atoms): 3,101 to 7,456 s each on 4 vCPUs (AMD EPYC, Intel Xeon).", "r²SCAN relaxation, 126 runs (162 atoms): 112 to 1,014 s each on 16 vCPUs (AMD EPYC, Intel Xeon).", "HSE06 single point, 4 runs (162 atoms): 435 to 557 s each on 16 vCPUs (AMD EPYC)."]}